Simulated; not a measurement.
{"formula": "Mn3Al2Ge", "space_group": "Cmmm", "property": "magnetic moments under pressure", "method": {"name": "r²SCAN, from cells of slightly less and more volume with the shape and atoms relaxed, at 0 K", "program": "dft", "known_error": "In our tests of r²SCAN on three strongly magnetic metals, the net moment's fall with pressure was within 12% of the measured one in two of them, but three times too small in YFe₂, and in 29 crystals whose d ln m/d ln V was 1 or more, another meta-GGA found no magnetic order in half, and typically differed by a factor of two in the rest."}, "notes": ["r²SCAN can give V, Cr or Mn moments that are too large, or that the real metal lacks, and may then make it far too soft. In one test, on ten metals in which a third or more of the atoms were of those elements and had at least 1 μB, three bulk moduli were 24 to 43% below the measured ones, and the rest within 18%.", "The remaining notes are on the crystal's structure and ground state.", "r²SCAN can give a metal moments that are too large, or that the real one lacks, and can choose the wrong order.", "r²SCAN's large moments on Mn made several metals' volumes over 5% too large in our tests."], "caution": "The crystal's structure or ground state is in some doubt; see the notes after the results.", "values": {"log_moment_slope_with_log_volume": 0.88, "hydrostatic_bulk_modulus_GPa": 103}, "structure": {"cell": {"a": 3.901, "b": 11.731, "c": 3.64}, "sites": [["Mn", "2a", 0, 0, 0], ["Mn", "4i", 0, 0.3339, 0], ["Al", "4j", 0, 0.1689, 0.5], ["Ge", "2c", 0.5, 0, 0.5]], "relaxed_in": "r²SCAN", "starting_structure": "a calculated one from the Alexandria database"}, "ground_state": {"method": "r²SCAN", "program": "dft", "energy_above_hull_meV_per_atom": 20, "magnetic_order": "antiferromagnetic"}, "notes_on_the_results": {"notes": ["With 2% less and more volume (steps of 0.02 in ln V), and the shape and atoms relaxed, in the same magnetic order, the pressure changes by +2.15 and −1.96 GPa, which is a bulk modulus of 103 GPa. Each 1% of volume changes a by 0.29%, b by 0.29% and c by 0.42%.", "The integral of the spin density's size, which is 1.77 μB per atom, changes by −1.78% when squeezed and by +1.73% when stretched, so d ln m/d ln V is 0.88.", "The remaining notes are on the crystal's structure and ground state.", "The crystal's relaxation moved far from the starting structure."]}, "run_times": {"this_property": ["r²SCAN relaxation in a fixed cell, 6 runs (12 atoms, 540 k-points, spin-polarised): from 12 s (1 step) to 36 s (3 steps) on 16 vCPUs, summing to 2.1 min."]}}